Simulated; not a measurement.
{"formula": "IrF4", "space_group": "Fdd2", "property": "lattice thermal conductivity", "of": {"temperature_K": 300}, "method": {"name": "the phonons' Boltzmann equation with three-phonon, four-phonon and isotope scattering but none by spins, and wave-like tunnelling between branches, on forces from r²SCAN", "program": "The DFT code, phono3py 4.13 and FourPhonon 1.3, with our own scripts for the force constants (and the DFT code for the ground state's spin–orbit coupling)", "known_error": "In our test of r²SCAN near 300 K on 44 crystals that are bonded in three dimensions, it lay typically 13% above single crystals' measured values and 50% above polycrystals', and one in ten was off by a factor of 2. None of those was a metal or a magnet, or held hydrogen."}, "notes": ["The conductivity is a mean over directions, for the perfect lattice as it is at 0 K, whether or not that survives to this temperature.", "The force constants were fitted to the forces in 142 randomly displaced supercells, with Born charges found by perturbation theory with PBEsol+U, on the crystal as relaxed in that, with a U of 2.5 eV on Ir.", "The forces are those of the ferromagnetic state that was calculated, at 0 K. Heat that the spins carry is left out, and so is their scattering of phonons. That scattering would lower the lattice's part, above all where the spins are disordered. In our test at 300 K, MnF₂, MnO and MnTe, and NiO and Fe₂O₃ with a U, came out at 0.7 to 1.4 times their measured conductivities, but Cr₂O₃ at 3.4 times.", "The strongest bonds set the cubic forces' share, which says little of a loosely held atom.", "The carriers' medians are weighted by the heat that each mode carries, and that of the free path needn't be the product of the other two. These medians follow whichever modes still carry the heat, so more scattering can raise them.", "The carriers' speed along a direction is only its part that way, and the figures that name no direction are of the mean.", "Branches are counted from the lowest at each wavevector.", "The phonons' mesh has 900 wavevectors, and a listed mode's share of the heat is that of all its equivalent wavevectors together. The modes nearest Γ also stand for the longer waves that the mesh misses, so their shares, and those of the lowest frequencies, depend on the mesh.", "Tunnelling between branches is in the conductivity, and is left out of the shares of the heat and of the medians.", "The grains' walls are taken to scatter every phonon. The values by axis within one grain have the bulk crystal's tunnelling.", "An element's sites are numbered in the order in which the structure lists them.", "The heat capacity and the diffusivity too are the vibrations' alone.", "Wavevectors q are in the reciprocal axes of the conventional cell.", "The values leave out spin–orbit coupling.", "The remaining notes are on the crystal's structure and ground state.", "The magnetic orders were compared without spin–orbit coupling, which is strong on Ir, and can change which is lowest.", "r²SCAN can choose the wrong magnetic order, or give one to a crystal that really has none."], "caution": "The crystal's structure or ground state is in some doubt; see the notes after the results.", "values": {"conductivity_W_per_m_K": 4.5, "conductivity_by_axis_W_per_m_K": {"a": 5.1, "b": 5.9, "c": 2.5}, "isotopically_pure_conductivity_W_per_m_K": 4.5, "conductivity_in_100_nm_grains_W_per_m_K": 3.0, "conductivity_by_axis_within_one_100_nm_grain_W_per_m_K": {"a": 3.4, "b": 4.0, "c": 1.6}, "frequency_below_which_heat_is_carried_in_100_nm_grains_cm-1": {"50%": 47, "90%": 125}, "percent_of_heat_by_the_lowest_three_branches_in_100_nm_grains": 86, "lattice_thermal_diffusivity_mm2_per_s": 1.7, "isochoric_heat_capacity_MJ_per_m3_K": 2.61, "heat_carriers": {"median_free_path_nm": null, "median_speed_km_per_s": 1.9, "median_lifetime_ps": null, "percent_of_heat_capacity_that_carries_half_the_heat": null}, "heat_carriers_along_the_best_direction": {"median_speed_km_per_s": 1.8, "median_lifetime_ps": null, "percent_of_heat_capacity_that_carries_half_the_heat": null}, "heat_carriers_along_the_worst_direction": {"median_speed_km_per_s": 1.1, "median_lifetime_ps": null, "percent_of_heat_capacity_that_carries_half_the_heat": null}, "frequency_below_which_heat_is_carried_cm-1": {"50%": 39, "90%": 90}, "percent_of_heat_by_frequency_cm-1": {"0 to 20": 20, "20 to 40": 31, "40 to 60": 28, "60 to 80": 9, "80 to 100": 4, "100 to 120": 2, "120 to 140": 1, "140 to 160": 0, "160 to 180": 1, "over 180": 4}, "percent_of_heat_by_branch": {"1": 24, "2": 33, "3": 33, "4": 1, "5": 0, "6": 1, "7 to 30": 7}, "modes_that_carry_the_most_heat": [{"branch": 3, "at": "q = (0, 1/5, 0)", "equivalent_wavevectors": 2, "frequency_cm-1": 26, "speed_km_per_s": 3.7, "lifetime_ps": null, "percent_of_heat": null}, {"branch": 3, "at": "q = (1/5, 1/5, 1/9)", "equivalent_wavevectors": 8, "frequency_cm-1": 43, "speed_km_per_s": 3.6, "lifetime_ps": null, "percent_of_heat": null}, {"branch": 3, "at": "q = (0, 0, 1/9)", "equivalent_wavevectors": 2, "frequency_cm-1": 15, "speed_km_per_s": 2.3, "lifetime_ps": null, "percent_of_heat": null}, {"branch": 2, "at": "q = (0, 1/5, 1/9)", "equivalent_wavevectors": 4, "frequency_cm-1": 20, "speed_km_per_s": 2.4, "lifetime_ps": null, "percent_of_heat": null}, {"branch": 3, "at": "q = (1/5, 1/5, 0)", "equivalent_wavevectors": 4, "frequency_cm-1": 41, "speed_km_per_s": 3.7, "lifetime_ps": null, "percent_of_heat": null}, {"branch": 2, "at": "q = (1/5, 0, 0)", "equivalent_wavevectors": 2, "frequency_cm-1": 19, "speed_km_per_s": 2.5, "lifetime_ps": null, "percent_of_heat": null}, {"branch": 3, "at": "q = (0, 1/5, 1/9)", "equivalent_wavevectors": 4, "frequency_cm-1": 31, "speed_km_per_s": 3.4, "lifetime_ps": null, "percent_of_heat": null}, {"branch": 2, "at": "q = (1/5, 0, 1/9)", "equivalent_wavevectors": 4, "frequency_cm-1": 21, "speed_km_per_s": 2.3, "lifetime_ps": null, "percent_of_heat": null}], "heat_capacity_weighted_anharmonic_linewidth_percent_of_frequency": 2.5, "cubic_forces_at_classical_thermal_displacements_percent_of_harmonic": 17, "four_phonon_percent_of_heat_carrying_phonons_scattering": 13, "tunnelling_percent_of_conductivity": 4}, "structure": {"cell": {"a": 9.235, "b": 9.684, "c": 5.727}, "sites": [["Ir", "8a", 0, 0, 0], ["F", "16b", 0.1246, 0.1688, 0.9963], ["F", "16b", 0.1232, 0.4196, 0.7175]], "relaxed_in": "r²SCAN", "starting_structure": "a calculated one from the Materials Project"}, "ground_state": {"method": "r²SCAN", "program": "The DFT code, and the DFT code for spin–orbit coupling, in r²SCAN's locally collinear form", "energy_above_hull_meV_per_atom": 0, "magnetic_order": "ferromagnetic"}, "notes_on_the_results": {"notes": ["In a piezoelectric crystal single modes' lifetimes are sensitive to the dynamical quadrupoles, which are left out. So the listed modes have no lifetimes or shares of the heat, and only the speed is given for the carriers.", "The conductivity would be 16% higher without four-phonon scattering, and 1% lower in the relaxation-time approximation.", "Our own correction for the longest sound waves, which phono3py's mesh samples poorly, gives 12% of the conductivity.", "Tunnelling isn't calculated again for the mean values without four-phonon scattering, with one isotope of each element and in grains, but is held at 0.20 W/(m K).", "By the fitted force constants, the lowest optical mode at Γ is 114 cm⁻¹, with 65% of its kinetic energy on F (44% on F2 and 20% on F1) and 35% on Ir; and the lowest mode of the waves that double the cell, at q = (1/2, 1/2, 1/2), is 41 cm⁻¹, with 69% of its kinetic energy on Ir and 31% on F (17% on F2 and 14% on F1).", "A separate calculation of its harmonic spectrum, by frozen waves, found no imaginary mode at its own wavevectors.", "The remaining notes are on the crystal's structure and ground state.", "Without a U, the gap in r²SCAN of a compound with moments on an open d shell can be several times too narrow.", "The two runs' gaps are 0.33 eV with the coupling and 0.38 eV without it. The gap with the coupling is given as it stands, so its difference from the ground state's own gap includes the change of PAW data.", "With spin–orbit coupling, Ir's spin density can point many ways within each atom, and r²SCAN has no unique form for that. The run with it takes the locally collinear form, which follows the spin's direction at each point. The gap and Ir's spin can depend strongly on that choice, and on the code. The projected form, which is the DFT code's default and takes only the spin along one axis, tends to give narrower gaps, and the multicollinear form wider ones. None is known to be the most accurate."]}, "run_times": {"this_property": ["Drawing of randomly displaced supercells: 2 s on 4 vCPUs (AMD EPYC).", "r²SCAN single point, 146 runs (spin-polarised): from 23 s (30 atoms, 45 k-points) to 3.9 min (50 atoms, 50 k-points) on 16 vCPUs, summing to 2.8 h.", "PBEsol+U single point, 6 runs (10 atoms, spin-polarised): from 5 s (45 k-points, light settings) to 22 s (360 k-points) on 4 vCPUs (AMD EPYC), summing to 63 s.", "PBEsol+U search for the lowest filling of the orbitals, 2 runs (10 atoms, 3×3×3 k-mesh, spin-polarised, light settings): 3 to 19 s each on 4 vCPUs (AMD EPYC).", "PBEsol+U relaxation (10 atoms, 189 k-points, spin-polarised, 6 steps): 12 s on 16 vCPUs (AMD EPYC).", "PBEsol+U single point with band energies (10 atoms, 288 k-points, bands at 162 k-points, spin-polarised): 14 s on 16 vCPUs (AMD EPYC).", "PBEsol+U single point with band energies, 2 runs (10 atoms, 288 k-points, spin-polarised): 16 s (bands at 15 k-points) and 18 s (bands at 19 k-points) on 4 vCPUs (AMD EPYC).", "PBEsol+U DFPT permittivity and Born charges with their ground state (10 atoms, 192 k-points, 384-point k-mesh for the field's response in a reduced basis, 1,728-point k-mesh for the sum of the electric susceptibility, spin-polarised): 4.2 min on 16 vCPUs (AMD EPYC).", "phono3py and FourPhonon, phonon Boltzmann transport with three-phonon scattering and randomly sampled four-phonon processes, after a fit of force constants to given forces (10 atoms, 900 three-phonon q-points): 3.9 min on 16 vCPUs (AMD EPYC).", "Together these used 46 vCPU-hours."]}}